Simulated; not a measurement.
{"formula": "CrSbSe2", "space_group": "R-3m", "property": "Bader charges", "method": {"name": "r²SCAN, with Bader's analysis of the density", "program": "our DFT code", "known_error": "In our tests on over 100 crystals, our DFT code's and VASP's mean charges of an element differed by 0.01 e in the median, and by about 0.3 e at most, in perchlorates, where our DFT code's match a calculation with all the electrons."}, "notes": ["A Bader charge is not an oxidation state: in a salt it's usually smaller, and in an alloy it also counts how the atoms share the space.", "Our own script averages the atoms' charges, and gives any maximum of the density on a bond between two like atoms of a non-metal or metalloid to those atoms.", "Electrons between the atoms, as in an electride, count as an atom's unless the density has a maximum there.", "The values leave out spin–orbit coupling.", "The remaining notes are on the crystal's structure and ground state.", "Without a U, r²SCAN can turn an insulating sulfide or selenide with moments into a metal, as r²SCAN did GaV₄S₈ in our tests, though most such metals had no gap in HSE06 either.", "r²SCAN can give a metal moments that are too large, or that the real one lacks, and can choose the wrong order."], "caution": "The crystal's structure or ground state is in some doubt; see the notes after the results.", "structure": {"cell": {"a": 3.62, "c": 25.3}, "sites": [["Cr", "3a", 0, 0, 0], ["Sb", "3b", 0, 0, 0.5], ["Se", "6c", 0, 0, 0.388]], "relaxed_in": "r²SCAN", "starting_structure": "a calculated one from the Alexandria database"}, "values": {"mean_charges_e": {"Cr": 1.25, "Sb": 0.38, "Se": -0.82}, "mean_basin_volumes_Å3": {"Cr": 10.3, "Sb": 32.3, "Se": 26.6}}, "ground_state": {"method": "r²SCAN", "program": "our DFT code", "energy_above_hull_meV_per_atom": 91, "magnetic_order": "antiferromagnetic", "kind_of_order_is_decided_in_this_method": false}, "notes_on_the_results": {"notes": ["The remaining notes are on the crystal's structure and ground state.", "The magnetic order is undecided, since the lowest states are too close to rank with confidence."]}, "run_times": {"this_property": ["Our DFT code, r²SCAN single point with Bader charges (8 atoms, 1,600 k-points, spin-polarised): 53 s on 16 vCPUs (AMD EPYC)."]}}